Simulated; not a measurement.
{"formula": "LiNi(SO4)2", "space_group": "P1", "property": "electric field gradients and quadrupole couplings", "method": {"name": "r²SCAN+U (U = 2.4 eV on Ni)", "program": "our DFT code", "known_error": "In our tests on 74 crystals, none a known magnet or with a U, 83 quadrupole couplings lay typically 10% from the measured ones, but small ones can be far off, and in four salts with nearly degenerate d orbitals Fe's Mössbauer splittings were mostly 1.6 to 3 times too large."}, "notes": ["The gradients are for atoms at rest. Vzz is the tensor's principal value of largest size. A coupling is the size of eQVzz/h, for the isotope's tabulated quadrupole moment Q (Stone, IAEA, INDC(NDS)-0833, 2021). A site's number counts its element's sites in the structure's order.", "The gradients are those of the magnetic state, whose order, uneven filling of the orbitals or slight distortion can give a site a gradient or an asymmetry that the structure's symmetry forbids. Where it makes a site's atoms differ, the largest is given. An NQR line leaves out the hyperfine field of that order, which would split it.", "The remaining notes are on the crystal's structure and ground state.", "In our tests on oxides of divalent Mn or Ni, the gap in r²SCAN with a U was mostly too narrow, by up to 1.8 eV.", "r²SCAN+U can choose the wrong magnetic order, or give one to a crystal that really has none."], "caution": "Some of these results are doubtful; see the notes after them.", "structure": {"cell": {"a": 8.165, "b": 8.151, "c": 8.807, "alpha": 90.16, "beta": 117.11, "gamma": 119.42}, "sites": [["Li", "1a", 0, 0, 0], ["Li", "1a", 0.0834, 0.926, 0.6874], ["Li", "1a", 0.3113, 0.7514, -0.0017], ["Ni", "1a", 0.0642, 0.4129, 0.167], ["Ni", "1a", 0.6603, 0.2151, 0.555], ["Ni", "1a", 0.6877, 0.7228, 0.0951], ["S", "1a", 0.1726, 0.1216, 0.3736], ["S", "1a", 0.1668, 0.3254, 0.8783], ["S", "1a", 0.5701, 0.8103, 0.3734], ["S", "1a", 0.5975, 0.0299, 0.8854], ["S", "1a", 0.8659, 0.6031, 0.8798], ["S", "1a", 0.882, 0.5312, 0.3771], ["O", "1a", 0.0085, 0.6785, 0.5457], ["O", "1a", 0.0183, 0.9364, 0.2223], ["O", "1a", 0.0383, 0.5631, 0.3203], ["O", "1a", 0.0519, 0.5851, 0.0146], ["O", "1a", 0.0886, 0.2535, 0.3347], ["O", "1a", 0.1101, 0.2766, 0.0237], ["O", "1a", 0.1789, 0.0839, 0.5363], ["O", "1a", 0.2385, 0.1968, 0.8677], ["O", "1a", 0.3416, 0.5367, 0.9367], ["O", "1a", 0.3868, 0.9367, 0.8761], ["O", "1a", 0.387, 0.216, 0.3894], ["O", "1a", 0.3926, 0.6, 0.3244], ["O", "1a", 0.4974, 0.9394, 0.3884], ["O", "1a", 0.5733, 0.0595, 0.716], ["O", "1a", 0.6081, 0.8463, 0.2196], ["O", "1a", 0.6868, 0.9029, 0.9324], ["O", "1a", 0.6959, 0.543, 0.2386], ["O", "1a", 0.7156, 0.5715, 0.941], ["O", "1a", 0.747, 0.2206, 0.0313], ["O", "1a", 0.7422, 0.4612, 0.7078], ["O", "1a", 0.767, 0.3285, 0.387], ["O", "1a", 0.7665, 0.8524, 0.5335], ["O", "1a", 0.9731, 0.2825, 0.7122], ["O", "1a", 0.9847, 0.8051, 0.871]], "relaxed_in": "r²SCAN+U (U = 2.4 eV on Ni)", "starting_structure": "a calculated one from the Alexandria database"}, "values": {"sites": {"Li1": {"Vzz_1e21_V_per_m2": -0.139, "asymmetry": 0.29, "Vzz_axis": "towards a neighbouring O", "isotope": "7Li", "quadrupole_coupling_size_MHz": 0.135, "highest_NQR_line_MHz": 0.068}, "Li2": {"Vzz_1e21_V_per_m2": -0.045, "asymmetry": 0.53, "Vzz_axis": "at 85° to its shortest bond (to O)", "isotope": "7Li", "quadrupole_coupling_size_MHz": 0.043, "highest_NQR_line_MHz": 0.023}, "Li3": {"Vzz_1e21_V_per_m2": -0.149, "asymmetry": 0.23, "Vzz_axis": "at 19° to its shortest bond (to O)", "isotope": "7Li", "quadrupole_coupling_size_MHz": 0.144, "highest_NQR_line_MHz": 0.073}, "Ni1": {"Vzz_1e21_V_per_m2": -0.54, "asymmetry": 0.54, "isotope": "61Ni", "quadrupole_coupling_size_MHz": 2.12, "highest_NQR_line_MHz": 1.11}, "Ni2": {"Vzz_1e21_V_per_m2": 0.95, "asymmetry": 0.36, "isotope": "61Ni", "quadrupole_coupling_size_MHz": 3.74, "highest_NQR_line_MHz": 1.91}, "Ni3": {"Vzz_1e21_V_per_m2": -2.49, "asymmetry": 0.95, "isotope": "61Ni", "quadrupole_coupling_size_MHz": 9.74, "highest_NQR_line_MHz": 5.56}, "S1": {"Vzz_1e21_V_per_m2": 2.03, "asymmetry": 0.73, "isotope": "33S", "quadrupole_coupling_size_MHz": 3.4, "highest_NQR_line_MHz": 1.85}, "S2": {"Vzz_1e21_V_per_m2": 3.74, "asymmetry": 0.55, "isotope": "33S", "quadrupole_coupling_size_MHz": 6.27, "highest_NQR_line_MHz": 3.29}, "S3": {"Vzz_1e21_V_per_m2": 2.61, "asymmetry": 0.87, "isotope": "33S", "quadrupole_coupling_size_MHz": 4.39, "highest_NQR_line_MHz": 2.45}, "S4": {"Vzz_1e21_V_per_m2": -2.0, "asymmetry": 0.91, "isotope": "33S", "quadrupole_coupling_size_MHz": 3.36, "highest_NQR_line_MHz": 1.9}, "S5": {"Vzz_1e21_V_per_m2": 2.65, "asymmetry": 0.53, "isotope": "33S", "quadrupole_coupling_size_MHz": 4.44, "highest_NQR_line_MHz": 2.32}, "S6": {"Vzz_1e21_V_per_m2": -2.08, "asymmetry": 0.75, "isotope": "33S", "quadrupole_coupling_size_MHz": 3.5, "highest_NQR_line_MHz": 1.9}, "O1": {"Vzz_1e21_V_per_m2": 11.4, "asymmetry": 0.29, "isotope": "17O", "quadrupole_coupling_size_MHz": 7.03, "highest_NQR_line_MHz": 2.08}, "O2": {"Vzz_1e21_V_per_m2": 13.8, "asymmetry": 0.16, "isotope": "17O", "quadrupole_coupling_size_MHz": 8.57, "highest_NQR_line_MHz": 2.56}, "O3": {"Vzz_1e21_V_per_m2": 13.6, "asymmetry": 0.54, "isotope": "17O", "quadrupole_coupling_size_MHz": 8.39, "highest_NQR_line_MHz": 2.4}, "O4": {"Vzz_1e21_V_per_m2": 14.2, "asymmetry": 0.59, "isotope": "17O", "quadrupole_coupling_size_MHz": 8.8, "highest_NQR_line_MHz": 2.49}, "O5": {"Vzz_1e21_V_per_m2": -13.8, "asymmetry": 0.86, "isotope": "17O", "quadrupole_coupling_size_MHz": 8.55, "highest_NQR_line_MHz": 2.31}, "O6": {"Vzz_1e21_V_per_m2": 14.1, "asymmetry": 0.79, "isotope": "17O", "quadrupole_coupling_size_MHz": 8.7, "highest_NQR_line_MHz": 2.38}, "O7": {"Vzz_1e21_V_per_m2": 10.5, "asymmetry": 0.93, "isotope": "17O", "quadrupole_coupling_size_MHz": 6.5, "highest_NQR_line_MHz": 1.74}, "O8": {"Vzz_1e21_V_per_m2": 11.4, "asymmetry": 0.52, "isotope": "17O", "quadrupole_coupling_size_MHz": 7.07, "highest_NQR_line_MHz": 2.02}, "O9": {"Vzz_1e21_V_per_m2": 14.3, "asymmetry": 0.17, "isotope": "17O", "quadrupole_coupling_size_MHz": 8.85, "highest_NQR_line_MHz": 2.64}, "O10": {"Vzz_1e21_V_per_m2": 12.2, "asymmetry": 0.2, "isotope": "17O", "quadrupole_coupling_size_MHz": 7.54, "highest_NQR_line_MHz": 2.24}, "O11": {"Vzz_1e21_V_per_m2": 13.0, "asymmetry": 0.55, "isotope": "17O", "quadrupole_coupling_size_MHz": 8.04, "highest_NQR_line_MHz": 2.29}, "O12": {"Vzz_1e21_V_per_m2": 13.7, "asymmetry": 0.54, "isotope": "17O", "quadrupole_coupling_size_MHz": 8.47, "highest_NQR_line_MHz": 2.42}, "O13": {"Vzz_1e21_V_per_m2": 12.3, "asymmetry": 0.06, "isotope": "17O", "quadrupole_coupling_size_MHz": 7.64, "highest_NQR_line_MHz": 2.29}, "O14": {"Vzz_1e21_V_per_m2": 13.9, "asymmetry": 0.12, "isotope": "17O", "quadrupole_coupling_size_MHz": 8.58, "highest_NQR_line_MHz": 2.57}, "O15": {"Vzz_1e21_V_per_m2": 13.2, "asymmetry": 0.6, "isotope": "17O", "quadrupole_coupling_size_MHz": 8.2, "highest_NQR_line_MHz": 2.32}, "O16": {"Vzz_1e21_V_per_m2": 14.0, "asymmetry": 0.34, "isotope": "17O", "quadrupole_coupling_size_MHz": 8.69, "highest_NQR_line_MHz": 2.55}, "O17": {"Vzz_1e21_V_per_m2": -13.2, "asymmetry": 0.94, "isotope": "17O", "quadrupole_coupling_size_MHz": 8.15, "highest_NQR_line_MHz": 2.17}, "O18": {"Vzz_1e21_V_per_m2": 14.0, "asymmetry": 0.29, "isotope": "17O", "quadrupole_coupling_size_MHz": 8.67, "highest_NQR_line_MHz": 2.56}, "O19": {"Vzz_1e21_V_per_m2": 13.7, "asymmetry": 0.84, "isotope": "17O", "quadrupole_coupling_size_MHz": 8.46, "highest_NQR_line_MHz": 2.3}, "O20": {"Vzz_1e21_V_per_m2": 13.8, "asymmetry": 0.03, "isotope": "17O", "quadrupole_coupling_size_MHz": 8.53, "highest_NQR_line_MHz": 2.56}, "O21": {"Vzz_1e21_V_per_m2": 11.5, "asymmetry": 0.31, "isotope": "17O", "quadrupole_coupling_size_MHz": 7.1, "highest_NQR_line_MHz": 2.09}, "O22": {"Vzz_1e21_V_per_m2": 11.6, "asymmetry": 0.32, "isotope": "17O", "quadrupole_coupling_size_MHz": 7.2, "highest_NQR_line_MHz": 2.12}, "O23": {"Vzz_1e21_V_per_m2": 14.3, "asymmetry": 0.18, "isotope": "17O", "quadrupole_coupling_size_MHz": 8.86, "highest_NQR_line_MHz": 2.64}, "O24": {"Vzz_1e21_V_per_m2": 12.7, "asymmetry": 0.11, "isotope": "17O", "quadrupole_coupling_size_MHz": 7.86, "highest_NQR_line_MHz": 2.35}}}, "ground_state": {"method": "r²SCAN+U", "program": "our DFT code", "energy_above_hull_meV_per_atom": 83, "magnetic_order": "ferrimagnetic", "kind_of_order_is_decided_in_this_method": false}, "notes_on_the_results": {"notes": ["The gradient at Ni1, Ni2 and Ni3 is less sure than the known error says. In our repeats of gradients over 0.3 × 10²¹ V/m² that passed our other checks, our DFT code's and VASP's sizes differed by over a quarter at 17 of 48 sites of Ni and 12 of 44 of Ir, against 4% of all others.", "Where the asymmetry is near 1, Vzz's sign and axis say little.", "The remaining notes are on the crystal's structure and ground state.", "The magnetic order is undecided, since the lowest states are too close to rank with confidence.", "The electrons with a U may settle in several states, and this is the lowest that a search found in this cell."]}, "run_times": {"this_property": ["Our DFT code, r²SCAN+U single point with electric field gradients (36 atoms, 126 k-points, spin-polarised): 5.8 min on 16 vCPUs (Intel Xeon)."]}}